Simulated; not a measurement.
{"formula": "NaZn(SO4)F", "space_group": "C2/c", "property": "surface energy and band edges", "of": {"face": "(1 0 0)", "termination": "O, with O at 0.36 Å and NaZnSF at 1.00 Å beneath it as cut"}, "method": {"name": "r²SCAN on a slab, with HSE06 for the band edges that are marked so", "program": "dft", "known_error": "In our tests on ten faces, ionisation energies were on average 0.4 eV off in HSE06 and 0.8 in r²SCAN, and up to 1.1 and 1.7 too low (MgO), and seven faces' affinities 0.3 and 0.4 eV off on average, and up to 0.9 and 1.2; the surface energy is untested."}, "notes": ["The band edges are the crystal's own, and leave out the face's states in the gap.", "The cut breaks 6.6 Na–O (2.45 Å) and 6.6 Zn–O (2.15 Å) bonds per nm², for the two new faces together.", "The slab is bare and stoichiometric. A learned potential (PET-OMat) chose its cut and starting positions, from which r²SCAN relaxed it, with its middle held. A reconstruction may have been missed.", "The remaining notes are on the crystal's structure and ground state.", "The gap in r²SCAN is typically 20 to 30% too narrow, by our tests."], "values": {"surface_energy_J_per_m2": 0.27, "ionisation_energy_eV": 7.74, "electron_affinity_eV": 2.42, "ionisation_energy_hse06_eV": 8.66, "electron_affinity_hse06_eV": 2.0, "gap_at_face_eV": 5.1, "filled_surface_states_above_valence_top_eV": 0.11, "empty_surface_states_below_conduction_bottom_eV": 0.11, "tensile_surface_stress_averaged_over_directions_N_per_m": 1.0, "outer_atoms_move_out_from_slab_middle_A": {"O": 0.02}}, "structure": {"cell": {"a": 6.638, "b": 8.617, "c": 7.083, "beta": 114.08}, "sites": [["Na", "4e", 0, 0.3356, 0.25], ["Zn", "4a", 0, 0, 0], ["S", "4e", 0, 0.6799, 0.25], ["O", "8f", 0.1067, 0.2216, 0.6446], ["O", "8f", 0.1654, 0.4218, 0.9054], ["F", "4e", 0, 0.0852, 0.25]], "relaxed_in": "r²SCAN", "starting_structure": "a calculated one from the Materials Project", "slab": {"atoms": 96, "thickness_A": 18.2, "surface_cell": {"a": 7.08, "b": 8.62, "gamma": 90.0}}}, "ground_state": {"method": "r²SCAN", "program": "dft", "energy_above_hull_meV_per_atom": 0, "magnetic_order": "none"}, "run_times": {"this_property": ["The learned potential PET-OMat, first guess at the structure, which DFT may not use (16 atoms): 13 s on 4 vCPUs (AMD EPYC).", "The learned potential PET-OMat, screening and relaxations of candidate slabs, 4 runs: from 3.7 min (at most 128 atoms, 1 face) to 13 min (at most 128 atoms, 14 faces) on 16 vCPUs (AMD EPYC), summing to 26 min.", "r²SCAN relaxation in a fixed cell, 6 runs (cell with vacuum): from 32 s (64 atoms, 6 k-points, 6 steps) to 77 s (96 atoms, 6 k-points, 9 steps) on 16 vCPUs (Intel Xeon), summing to 5.0 min.", "r²SCAN single point, 9 runs (cell with vacuum): from 10 s (64 atoms, 4 k-points) to 51 s (80 atoms, 12 k-points) on 16 vCPUs, summing to 4.1 min.", "r²SCAN single point, 3 runs (16 atoms): from 14 s (60 k-points) to 18 s (72 k-points) on 4 vCPUs (Intel Xeon), summing to 49 s.", "r²SCAN single point with band energies, 3 runs (cell with vacuum): from 80 s (80 atoms, 12 k-points, bands at 29 k-points) to 86 s (96 atoms, 9 k-points, bands at 16 k-points) on 16 vCPUs (Intel Xeon), summing to 4.1 min.", "r²SCAN single point with band energies, 2 runs (16 atoms, bands at 1 k-point): 10 s (30 k-points) and 12 s (45 k-points) on 4 vCPUs (Intel Xeon).", "HSE06 single point with band energies (16 atoms, 30 k-points, bands at 4 k-points): 17 s on 16 vCPUs (Intel Xeon).", "HSE06 single point, 3 runs (cell with vacuum): from 50 s (64 atoms, 4 k-points) to 1.9 min (48 atoms, 6 k-points) on 16 vCPUs, summing to 4.4 min.", "Together these used 12 vCPU-hours.", "These runs were for 3 cuts of its faces together."]}}